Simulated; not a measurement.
{"formula": "HfZr3Ga2", "space_group": "Fmm2", "property": "surface energy and work function", "of": {"face": "(1 1 1)", "terminations": ["Hf, with Ga at 0.40 Å beneath it as cut", "Zr, with Ga at 0.40 Å, Zr at 0.80 Å and Zr at 2.09 Å beneath it as cut"]}, "method": {"name": "r²SCAN on a slab", "program": "dft", "known_error": "In our r²SCAN tests, work functions were 0.2 eV too low on average and up to 0.7 (37 faces of 16 crystals), and five elements' mean surface energies within 21% of measurement; compounds' are untested."}, "notes": ["The surface stress is rough: in our test on one face of a metal, it went from 0.8 to 1.9 N/m with the mesh and the thickness.", "The cut breaks 17.4 Hf–Zr (2.95 to 3.58 Å), 13.9 Zr–Zr (3.26 to 3.59 Å), 10.4 Zr–Ga (2.86 to 2.89 Å), 3.5 Ga–Ga (2.70 Å) and 3.5 Hf–Ga (2.86 Å) bonds per nm², for the two new faces together.", "The slab's two sides differ, so its energy and stress are their means, and any pair of numbers is in the order of the terminations.", "The slab is bare and stoichiometric. A learned potential (PET-OMat) chose its cut and starting positions, from which r²SCAN relaxed it, with its middle held. A reconstruction may have been missed, and no other thickness was tried.", "The values leave out spin–orbit coupling."], "structure": {"cell": {"a": 5.398, "b": 9.411, "c": 9.522}, "sites": [["Hf", "4a", 0, 0, 0], ["Zr", "4a", 0, 0, 0.3101], ["Zr", "8c", 0, 0.1529, 0.6545], ["Ga", "8b", 0.25, 0.25, 0.4047]], "relaxed_in": "r²SCAN", "starting_structure": "a calculated one from the Open Quantum Materials Database", "slab": {"atoms": 24, "thickness_A": 16.8, "surface_cell": {"a": 5.42, "b": 5.47, "gamma": 75.8}}}, "values": {"mean_surface_energy_J_per_m2": 1.85, "work_function_eV": [3.72, 3.59], "mean_tensile_surface_stress_averaged_over_directions_N_per_m": 1.9, "outer_atoms_move_out_from_slab_middle_A": [{"Hf": -0.24}, {"Zr": -0.16}]}, "ground_state": {"method": "r²SCAN", "program": "dft", "energy_above_hull_meV_per_atom": 4, "magnetic_order": "none"}, "notes_on_the_results": {"notes": ["Another cut of this face gives 1.84 J/m², as the mean of its two sides."]}, "run_times": {"this_property": ["The learned potential PET-OMat, first guess at the structure, which DFT may not use (6 atoms): 9 s on 4 vCPUs (AMD EPYC).", "The learned potential PET-OMat, screening and relaxations of candidate slabs, 3 runs (at most 112 atoms): from 30 s (1 face) to 2.1 min (12 faces) on 16 vCPUs (AMD EPYC), summing to 3.2 min.", "r²SCAN relaxation in a fixed cell, 5 runs (49 k-points, cell with vacuum): from 16 s (18 atoms, 5 steps) to 3.0 min (24 atoms, 6 steps) on 16 vCPUs, summing to 6.8 min.", "r²SCAN single point, 7 runs: from 21 s (18 atoms, 121 k-points, cell with vacuum) to 2.4 min (24 atoms, 100 k-points, cell with vacuum) on 16 vCPUs, summing to 8.2 min.", "r²SCAN single point (6 atoms, 1,600 k-points): 2.4 min on 4 vCPUs (Intel Xeon).", "Together these used 5.1 vCPU-hours.", "These runs were for 5 cuts of its faces together."]}}